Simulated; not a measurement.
{"material": "amorphous Sn₇₉W₁₃Ga₈ oxide", "nominal_atomic_percent": {"Ga": 2.59, "O": 67.64, "Sn": 25.57, "W": 4.21}, "how_its_cells_were_made": "The learned potential PET-MAD-S 1.6 cooled 6 melts of about 100 atoms (starting temperature 3200 to 3700 K) at 70 to 81 K/ps, with its pressure corrected to DFT's, to 45% of their starting temperature, and then to 300 K in a few ps. VASP, in r²SCAN+rVV10 without spin, then relaxed each glass's atoms and volume at 0 K. Springs kept the hot anions from pairing. So fast a quench leaves more disorder than a real glass has, and the composition may really crystallise or unmix.", "cell": "Number 4 of 6. One cell's values scatter about the glass's.", "atoms_in_the_cell": {"Ga": 2, "O": 68, "Sn": 25, "W": 5}, "structure": {"method": "A learned potential's quench, last relaxed in r²SCAN+rVV10 by our DFT code.", "cubic_cell_side_angstrom": 10.989, "positions_angstrom": {"Ga": [[6.0, 9.13, 0.71], [0.62, 8.79, 4.72]], "O": [[0.69, 10.58, 5.38], [9.47, 8.48, 10.21], [5.08, 2.29, 5.19], [9.73, 3.46, 3.77], [5.72, 0.61, 7.15], [4.98, 9.98, 2.04], [6.43, 5.13, 9.23], [4.16, 7.61, 8.27], [10.43, 9.86, 8.19], [5.17, 7.41, 0.01], [2.99, 8.92, 0.49], [1.88, 10.92, 10.08], [5.23, 10.12, 10.32], [10.32, 5.52, 5.59], [7.42, 10.63, 0.98], [6.43, 4.87, 1.04], [2.64, 0.77, 1.78], [2.77, 6.33, 0.88], [8.81, 10.12, 3.11], [1.07, 6.94, 3.65], [6.88, 2.51, 8.33], [6.22, 2.0, 10.86], [0.73, 1.28, 8.03], [4.75, 9.08, 6.21], [6.98, 7.78, 8.98], [0.18, 1.38, 3.02], [6.88, 5.96, 6.61], [0.69, 7.83, 0.41], [9.97, 7.14, 7.88], [3.57, 7.85, 3.36], [4.68, 2.48, 2.37], [7.34, 3.5, 6.01], [8.13, 5.58, 3.89], [6.43, 10.5, 4.31], [1.92, 7.94, 5.88], [5.86, 4.37, 3.84], [9.86, 8.11, 4.79], [1.85, 2.83, 9.94], [8.78, 4.58, 7.9], [10.59, 10.42, 0.61], [7.73, 10.76, 8.77], [9.37, 1.95, 6.96], [3.46, 10.62, 4.6], [4.65, 6.6, 5.59], [7.42, 8.03, 0.99], [1.89, 8.41, 8.98], [3.07, 5.39, 9.4], [7.61, 8.5, 6.62], [0.49, 5.13, 10.47], [0.82, 4.73, 7.82], [1.26, 9.48, 3.09], [4.93, 4.28, 7.32], [2.62, 4.73, 5.76], [8.72, 10.63, 6.06], [7.87, 1.56, 4.45], [9.85, 2.67, 0.95], [9.71, 7.54, 2.07], [10.59, 5.13, 2.18], [7.24, 2.52, 2.2], [2.95, 10.9, 7.48], [2.49, 1.99, 4.69], [4.03, 1.19, 9.74], [6.56, 7.98, 4.04], [3.3, 5.05, 3.26], [3.11, 2.44, 7.56], [8.71, 5.71, 10.59], [1.55, 3.43, 1.78], [4.11, 3.78, 0.22]], "Sn": [[1.82, 0.42, 3.55], [3.35, 7.32, 10.16], [10.3, 6.3, 0.49], [8.58, 8.94, 8.43], [2.88, 4.46, 7.66], [2.19, 4.49, 0.2], [2.01, 7.93, 1.98], [9.06, 9.31, 1.2], [5.88, 7.64, 7.24], [10.01, 6.31, 3.7], [2.84, 6.39, 4.66], [7.32, 0.56, 2.77], [0.39, 9.41, 10.06], [7.75, 3.5, 3.97], [3.92, 1.02, 6.08], [7.54, 1.39, 6.46], [8.11, 9.22, 4.79], [3.9, 3.38, 4.03], [6.32, 6.09, 4.62], [6.93, 6.46, 10.71], [3.63, 10.82, 0.44], [6.05, 0.72, 9.25], [2.95, 8.92, 7.27], [4.85, 9.28, 4.02], [10.46, 0.36, 6.77]], "W": [[10.22, 5.47, 7.37], [6.68, 4.25, 7.7], [5.63, 3.25, 1.02], [10.8, 3.03, 2.3], [2.23, 1.42, 8.98]]}}, "density": {"method": "The volume that VASP's r²SCAN+rVV10 gave after the learned potential's quench.", "known_error": "It was 4% from the measured density (root mean square) in 45 oxide glasses and dense films.", "g_per_cm3": 6.4}, "thermal_conductivity": {"method": "Calculated by the harmonic theory of Allen and Feldman, in r²SCAN+rVV10 without spin, by our plane-wave PAW DFT code. That relaxed the cell's atoms again at its volume, to 0.003 eV/Å, and found its force constants by perturbation theory, at 500 eV and Γ. They were interpolated to 4×4×4 wavevectors, with the long-ranged forces of the Born charges. A mode's diffusivity sums its couplings to the others by the heat flux, and we gave that sum's delta function a Gaussian's standard deviation of 1.1 meV, which is four spacings of the lower half of the modes. The modes have Bose–Einstein statistics, and the structure is frozen at every temperature. Anharmonicity, the long free paths of sound waves, any electrons' heat and a film's interfaces are left out.", "known_error": "It usually reads low, and it failed its check on films. For about 55 bulk oxide glasses at room temperature, it gave a median 0.8 of the measured value, and 0.65 to 1.1 for eight in ten. About a quarter of those were measured as diffusivities, which we multiplied by our own heat capacities. For 19 oxide and nitride films the median was 0.8 too, but that range was 0.5 to 1.6, and it predicted the changes between one laboratory's films no better than assuming none. In–Zn and In–Ga–Zn oxides read 0.45 to 0.75, and no oxide of Hf or Zr could be checked. Other temperatures are nearly unchecked, and the cold values can be much lower still, as Si₃N₄'s was at 100 K.", "at_300_k_w_per_m_k": 0.725, "along_x_y_and_z_at_300_k_w_per_m_k": [0.786, 0.71, 0.679], "by_temperature_w_per_m_k": {"100 K": 0.399, "150 K": 0.529, "200 K": 0.617, "250 K": 0.68, "300 K": 0.725, "400 K": 0.782, "500 K": 0.814, "600 K": 0.834}}, "dielectric_response": {"method": "Perturbation theory in r²SCAN+rVV10 by our DFT code, on a shifted 2×2×2 mesh, with the ions' part from the harmonic modes at Γ. One soft mode can dominate that part in a cell.", "known_error": "These weren't themselves checked against measurements. In 356 oxide cells both constants were a median 2% above those of a method in VASP, whose static constant erred by about 25% against measured oxides. That one was 1.6 to 1.8 times too high for five of nine films with much La or Zr, and only 0.4 to 0.6 of the four highest measured constants, those of Nb₂O₅, SrTa₂O₆, LaLuO₃ and a bismuth borate.", "electronic_dielectric_constant": 4.12, "static_dielectric_constant": 13.0, "mean_born_charges_e": {"Ga": 3.0, "O": -2.06, "Sn": 4.24, "W": 5.63}}, "run_times": ["r²SCAN+rVV10 relaxation, perturbation theory with a field and Allen–Feldman sums in our DFT code (100 atoms): 733 s on 16 vCPUs (AMD EPYC)."]}